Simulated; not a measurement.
{"material": "amorphous Ga₄₆Sn₃₉Mg₁₅ oxide", "family": "amorphous oxide semiconductors", "design": {"base": "Ga", "second": "Mg", "second_percent": 15, "third": "Sn", "third_percent": 39, "fourth": null, "fourth_percent": 0}, "nominal_atomic_percent": {"Ga": 17.56, "Mg": 5.73, "O": 61.83, "Sn": 14.89}, "method": "One cell of this glass, which learned potentials quenched from the melt and DFT then relaxed. One cell's values scatter about the glass's. Springs kept the hot anions from pairing. So fast a quench leaves more disorder than a real glass has, and the composition may really crystallise or unmix. VASP then calculated the cells in r²SCAN+rVV10 at one k-point, without spin. A cell counts as relaxed if no force is over 0.15 eV/Å. A learned potential proposes how the ions follow a strain or a field, and directions in which it slides are pinned. That can leave one cell's modulus a fifth too high. The moduli are Voigt's averages, an upper bound. Neighbours are counted within 1.32 times the cation's usual distance to its three nearest anions, and their means are over the cations. The mean bond length averages each kind of bond's median. The formation energy is from the elements' crystals and molecules, whose runs had their own cutoff and k-meshes, with no correction. The electrons' responses are plain r²SCAN's. The spectrum is of independent electrons on a finer mesh, with the empty bands raised by HSE06's shift. Tauc's line is fitted where α is 30,000 to 200,000 per cm, and no gap is given where it ends well below the cells' lowest transitions. The index is at 633 nm, from ε∞ in a finite field, with that spectrum's dispersion.", "check_against_measurements": {"summary": "Against measurements on dense films and bulk glasses of oxides and oxynitrides, this method's mean error, and its root-mean-square error in a change, were: density 1% low and 5% (45 cases); Young's modulus 18% low and 21% (29 cases); index 1% high and 3% (34 cases); dielectric constant κ 3% low and 37% (76 cases); Tauc gap 13% low and 23% (31 cases, and 1 with no value). Over amorphous materials of all sorts, they were 1% high and 2% for 50 bond lengths, and 1% high and 13% for 53 coordination numbers. No formation energy or thermal conductivity was compared.", "properties": {"density": {"bar": "met", "least_change_taken_as_resolved": "12%"}, "Young's modulus": {"bar": "missed, with an error in a change of 21% (23% among films), against a bar of 11% and 64% for predicting no change", "least_change_taken_as_resolved": "26%"}, "refractive index": {"bar": "missed, with an error in a change of 4.1% among films, against a bar of 3.5% and 19% for predicting no change", "least_change_taken_as_resolved": "7%"}, "dielectric constant κ": {"bar": "missed, with an error in a change of 37% (45% among films), against a bar of 15% and 90% for predicting no change", "least_change_taken_as_resolved": "57%"}, "mean bond length": {"bar": "missed, with an error in a change of 2.7% among films, against a bar of 2% and 22% for predicting no change", "least_change_taken_as_resolved": "4%"}, "mean coordination number": {"bar": "missed, with an error in a change of 13% (15% among films), against a bar of 10% and 69% for predicting no change", "least_change_taken_as_resolved": "17%"}}}, "atoms_in_the_cell": {"Ga": 18, "Mg": 6, "O": 63, "Sn": 15}, "density_g_per_cm3": 5.694, "youngs_modulus_gpa": 132.484, "mean_coordination": 5.103, "mean_bond_length_angstrom": 1.99, "formation_energy_ev_per_atom": -2.016, "static_dielectric_constant": 12.954, "refractive_index": 1.957, "bulk_modulus_gpa": 105.759, "shear_modulus_gpa": 51.302, "electronic_dielectric_constant": 3.69, "hse06_gap_between_levels_at_gamma_ev": 3.176, "failures": [], "structure_from_the_learned_potential": {"cubic_cell_side_angstrom": 10.715, "positions_angstrom": {"Ga": [[7.929, 3.424, 7.747], [6.934, 1.285, 2.584], [1.538, 8.841, 2.49], [8.973, 9.903, 3.061], [0.238, 1.366, 7.52], [7.867, 2.924, 0.12], [0.093, 2.203, 1.464], [4.975, 8.426, 9.096], [7.159, 9.291, 0.6], [2.43, 2.687, 3.973], [0.297, 4.384, 4.447], [1.037, 6.078, 1.862], [1.937, 9.25, 7.952], [9.632, 0.002, 10.11], [0.643, 6.503, 6.926], [5.273, 4.403, 8.434], [4.222, 7.997, 1.752], [9.721, 9.264, 7.109]], "Mg": [[3.544, 5.705, 3.465], [7.838, 6.72, 8.729], [2.484, 7.217, 9.805], [6.331, 7.364, 3.692], [5.428, 3.318, 5.239], [4.852, 2.885, 2.078]], "O": [[1.307, 7.562, 8.249], [2.148, 9.371, 9.827], [4.318, 4.377, 0.81], [0.129, 9.971, 3.253], [10.376, 5.935, 5.42], [6.692, 3.038, 3.283], [9.426, 6.475, 9.995], [0.368, 7.805, 1.449], [8.389, 10.361, 6.477], [8.995, 2.618, 1.629], [9.235, 7.505, 7.317], [1.399, 3.277, 5.462], [1.555, 5.203, 3.364], [2.636, 7.227, 2.267], [0.526, 8.854, 6.146], [7.806, 10.594, 1.707], [0.596, 4.892, 7.994], [6.552, 8.217, 8.128], [8.158, 0.621, 3.968], [0.655, 3.372, 0.096], [5.117, 1.073, 2.889], [8.46, 8.174, 2.824], [3.9, 2.48, 6.531], [2.694, 0.901, 4.305], [5.188, 6.38, 2.351], [10.452, 10.457, 8.421], [9.359, 3.524, 4.399], [4.529, 6.945, 4.713], [8.925, 9.099, 10.61], [2.346, 5.645, 6.309], [0.393, 0.643, 0.434], [10.607, 0.942, 5.686], [9.424, 2.418, 7.266], [4.363, 7.508, 10.703], [2.951, 9.896, 1.701], [2.95, 2.072, 0.966], [3.447, 4.163, 8.853], [7.108, 2.697, 6.123], [3.905, 9.32, 7.783], [5.729, 9.839, 10.325], [0.873, 2.655, 2.996], [6.215, 5.647, 9.379], [7.956, 5.243, 7.307], [2.051, 0.112, 6.92], [6.366, 2.956, 8.834], [7.57, 5.737, 4.051], [4.001, 6.879, 8.414], [8.803, 3.761, 9.484], [2.528, 9.067, 4.161], [3.956, 3.686, 3.759], [1.504, 2.311, 8.386], [1.626, 5.647, 0.055], [8.16, 1.124, 9.888], [5.378, 8.975, 2.778], [7.328, 4.601, 1.06], [3.953, 1.035, 9.344], [7.154, 7.977, 5.394], [5.033, 10.34, 5.527], [5.144, 4.822, 6.651], [9.815, 5.508, 1.947], [7.128, 7.421, 0.578], [6.26, 2.048, 0.72], [6.01, 0.397, 7.741]], "Sn": [[10.45, 4.823, 9.762], [2.288, 3.724, 7.199], [4.144, 10.297, 3.671], [2.536, 0.337, 0.05], [1.216, 10.365, 4.997], [8.256, 4.259, 2.844], [8.74, 1.767, 5.474], [4.126, 6.539, 6.523], [6.602, 9.51, 6.577], [8.41, 6.383, 5.752], [2.653, 3.768, 10.641], [9.146, 7.309, 1.105], [6.051, 1.043, 9.653], [4.032, 0.612, 7.221], [5.782, 5.81, 0.563]]}}, "structure_relaxed_by_dft": {"cubic_cell_side_angstrom": 10.691, "positions_angstrom": {"Ga": [[7.92, 3.417, 7.739], [6.925, 1.284, 2.571], [1.528, 8.798, 2.499], [8.948, 9.872, 3.077], [0.282, 1.375, 7.507], [7.845, 2.92, 0.11], [0.073, 2.17, 1.478], [4.957, 8.413, 9.074], [7.106, 9.263, 0.613], [2.424, 2.68, 3.961], [0.282, 4.353, 4.425], [1.036, 6.037, 1.839], [1.916, 9.244, 7.949], [9.603, 10.672, 10.094], [0.621, 6.527, 6.888], [5.279, 4.443, 8.38], [4.212, 7.956, 1.76], [9.711, 9.247, 7.098]], "Mg": [[3.534, 5.678, 3.457], [7.843, 6.715, 8.694], [2.486, 7.191, 9.776], [6.336, 7.349, 3.664], [5.438, 3.328, 5.201], [4.829, 2.875, 2.065]], "O": [[1.295, 7.548, 8.25], [2.189, 9.341, 9.818], [4.292, 4.355, 0.794], [0.134, 9.948, 3.249], [10.352, 5.937, 5.355], [6.657, 3.035, 3.29], [9.394, 6.446, 9.983], [0.362, 7.776, 1.435], [8.375, 10.347, 6.471], [8.946, 2.585, 1.643], [9.249, 7.47, 7.29], [1.397, 3.27, 5.465], [1.566, 5.115, 3.318], [2.62, 7.187, 2.279], [0.551, 8.831, 6.133], [7.803, 10.559, 1.704], [0.577, 4.896, 7.94], [6.562, 8.229, 8.129], [8.117, 0.606, 3.98], [0.639, 3.371, 0.14], [5.102, 1.068, 2.873], [8.46, 8.128, 2.863], [3.903, 2.503, 6.516], [2.717, 0.898, 4.32], [5.168, 6.336, 2.356], [10.462, 10.424, 8.413], [9.312, 3.502, 4.397], [4.517, 6.976, 4.67], [8.876, 9.052, 10.571], [2.335, 5.678, 6.267], [0.4, 0.619, 0.433], [10.584, 0.934, 5.668], [9.427, 2.417, 7.26], [4.353, 7.474, 10.68], [2.953, 9.861, 1.716], [2.937, 2.064, 0.995], [3.453, 4.186, 8.818], [7.086, 2.685, 6.127], [3.893, 9.308, 7.732], [5.682, 9.83, 10.306], [0.832, 2.573, 3.038], [6.229, 5.666, 9.352], [7.924, 5.239, 7.277], [2.03, 0.157, 6.928], [6.347, 2.972, 8.83], [7.523, 5.713, 4.042], [4.001, 6.867, 8.38], [8.805, 3.748, 9.461], [2.535, 9.039, 4.169], [3.954, 3.677, 3.745], [1.518, 2.364, 8.407], [1.629, 5.624, 0.027], [8.132, 1.112, 9.856], [5.398, 8.957, 2.746], [7.3, 4.581, 1.053], [3.932, 1.059, 9.331], [7.133, 7.959, 5.387], [5.032, 10.329, 5.504], [5.118, 4.851, 6.591], [9.781, 5.483, 1.959], [7.094, 7.395, 0.646], [6.235, 2.041, 0.723], [5.995, 0.41, 7.725]], "Sn": [[10.445, 4.815, 9.726], [2.296, 3.76, 7.173], [4.147, 10.263, 3.655], [2.543, 0.327, 0.073], [1.227, 10.354, 4.98], [8.221, 4.245, 2.838], [8.719, 1.756, 5.478], [4.109, 6.583, 6.477], [6.585, 9.5, 6.561], [8.391, 6.367, 5.719], [2.642, 3.724, 10.582], [9.116, 7.287, 1.113], [6.027, 1.054, 9.63], [4.024, 0.636, 7.194], [5.756, 5.785, 0.556]]}}, "run_times": ["melt and quench on the learned potential PET-MAD-S 1.6 (with VASP's single points, to correct its pressure), 6 runs (97 to 102 atoms): 2,419 to 3,836 s each on 16 vCPUs (AMD EPYC, Intel Xeon).", "r²SCAN+rVV10 relaxation in VASP, 6 runs (97 to 102 atoms): 813 to 3,408 s each on 16 vCPUs (AMD EPYC, Intel Xeon).", "r²SCAN response to a field in VASP, 4 runs (100 to 102 atoms): 2,141 to 2,983 s each on 16 vCPUs (AMD EPYC).", "r²SCAN+rVV10 force constants in VASP, 4 runs (100 to 102 atoms): 1,217 to 1,606 s each on 16 vCPUs (AMD EPYC, Intel Xeon).", "r²SCAN+rVV10 elastic constants in VASP, 6 runs (97 to 102 atoms): 2,007 to 3,333 s each on 16 vCPUs (AMD EPYC, Intel Xeon).", "HSE06 levels in VASP, 4 runs (100 to 102 atoms): 287 to 467 s each on 16 vCPUs (AMD EPYC, Intel Xeon).", "r²SCAN optical spectrum in VASP, 4 runs (100 to 102 atoms): 1,392 to 2,362 s each on 16 vCPUs (AMD EPYC)."]}